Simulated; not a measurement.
{"formula": "CaSn2O3", "space_group": "Pnma", "property": "large polarons", "method": {"name": "r²SCAN+rVV10, by Fröhlich's model and Feynman's solution of it, from the band masses, the Born charges and the vibrations at Γ, with the response to a field in r²SCAN", "program": "dft", "known_error": "In our tests on six simple semiconductors and halides, the electrons' coupling lay within 20% of the value that follows from measurements in five (listed by Devreese, arXiv:cond-mat/0004497) and was half of it in CuCl (whose measured phonon we took from memory), and holes, edges of d or f bands and compounds of Pb, Bi or Po weren't tested."}, "notes": ["Spin–orbit coupling is left out. Where an edge is made of the levels of Sn, other than s levels, it can change that carrier's mass severalfold, and the other values change with the mass.", "Masses are in electron masses, at the polar phonons' energy from each band edge, and α is the Fröhlich coupling. The model leaves out short-range forces, which can trap a carrier whatever its α.", "Here k is in the reciprocal vectors of the cell that is given.", "The remaining notes are on the crystal's structure and ground state.", "The gap in r²SCAN+rVV10 is typically 20 to 30% too narrow, by our tests."], "structure": {"cell": {"a": 5.722, "b": 13.943, "c": 5.387}, "sites": [["Ca", "4c", 0.2269, 0.25, 0.0368], ["Sn", "8d", 0.2339, 0.6029, 0.0032], ["O", "4c", 0.3175, 0.25, 0.6193], ["O", "8d", 0.0074, 0.6429, 0.7196]], "relaxed_in": "r²SCAN+rVV10", "starting_structure": "a calculated one from the Open Quantum Materials Database"}, "values": {"electron_frohlich_coupling": 1.01, "electron_polaron_binding_meV": 64, "electron_polaron_mass_m_e": 0.63, "hole_frohlich_coupling": 1.55, "hole_polaron_binding_meV": 98, "hole_polaron_mass_m_e": 1.7, "mean_longitudinal_polar_phonon_meV": 62}, "ground_state": {"method": "r²SCAN+rVV10", "program": "dft", "energy_above_hull_meV_per_atom": 114, "magnetic_order": "none"}, "notes_on_the_results": {"notes": ["ε∞ is 5.55 and ε₀ is 10.9, and 1/ε∞ − 1/ε₀, as a mean over directions, is 0.0883. The longitudinal polar modes that screen most lie between 35 and 86 meV.", "Electrons, at Γ: the conductivity mass is 0.51, and α uses ⟨√m⟩² = 0.58. Summed over the polar modes, α is 1.01, and with a mean phonon of 62 meV the length √(ħ/2mω) is 10.2 Å. The polaron is bound by 63.9 meV, and its mass is 0.63. With the band's anisotropy, the coupling is taken to add to the polaron's mass as α = 1.19 would in a round band. By direction and band, the masses run from about 0.26 to 1.0 or more, so one mass stands for them only roughly.", "Holes, at a point near k = (0, 0, 0.25): the conductivity mass is 1.1, and α uses ⟨√m⟩² = 1.4. Summed over the polar modes, α is 1.55, and with a mean phonon of 62 meV the length √(ħ/2mω) is 6.7 Å. The polaron is bound by 98.3 meV, and its mass is 1.7. With the band's anisotropy, the coupling is taken to add to the polaron's mass as α = 2.03 would in a round band. By direction and band, the masses run from about 0.50 to 3.4 or more, so one mass stands for them only roughly."]}, "run_times": {"this_property": ["r²SCAN+rVV10 finite-difference Γ-point phonons with their ground state (24 atoms, 40 k-points): 2.1 min on 16 vCPUs (AMD EPYC).", "r²SCAN DFPT permittivity and Born charges with their ground state (24 atoms, 40 k-points, further k-points of its own for the field's response): 32 s on 16 vCPUs (AMD EPYC).", "r²SCAN+rVV10 single point with band energies, 2 runs (24 atoms, 24 k-points): 17 s (bands at 56 k-points) and 27 s (bands at 105 k-points) on 16 vCPUs (AMD EPYC).", "Together these used 54 vCPU-minutes."]}}